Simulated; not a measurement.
{"formula": "Sc2ZrPt3", "space_group": "Cmmm", "property": "orbital make-up of the electronic states", "method": {"name": "r²SCAN, with Löwdin's projections of the states", "program": "our DFT code", "known_error": "In our tests on 61 crystals, our DFT code and VASP agreed within 0.05 eV on a centre and 1 point on a share nine times in ten, but another choice of orbitals often changes a share by 10 to 60% of itself, and typically moves a centre by 0.1 eV, or by 0.3 for an early metal's d and 0.7 for a metal's p."}, "notes": ["Our DFT code projects the states on free atoms' orbitals, made orthogonal by Löwdin's method, and our own script averages over energy, so counts and shares are approximate.", "A shell's centre is the mean energy of the middle 80% of its filled states, over all its element's atoms, and its marks are the means around their 10% and 90% points. Its count includes its share of the bonds, so a formally empty shell has one too.", "Energies are from the Fermi level, and states are counted down to −12 eV, or −17 for Sc 3d and Zr 4d. A shell may have gaps between its marks, so its centre is a mean and needn't be a level. Weight in a distant band can pull a mark far out, and the centre too.", "Densities of states are of both spins, and are converged to about 5%, except beside narrow peaks and in dips. Those at the Fermi level are averaged over about 0.1 eV, so beside a steep edge they take in its tail.", "The rest of the states lies in shells that aren't named, such as most elements' outer s, or in no orbital, as between the atoms. Most metals' empty p shells aren't projected on, so their neighbours' counts and shares take in part of that weight.", "The d shell of Sc is wide enough to take in part of the neighbours' states, so its weight in the filled states and at the Fermi level can be too high.", "These states are calculated without spin–orbit coupling, which would split Pt 5d."], "values": {"filled_shells": {"Sc 3d": {"electrons_per_atom": 1.8, "centre_eV": -3.04, "lower_mark_eV": -5.3, "upper_mark_eV": -0.3}, "Zr 4d": {"electrons_per_atom": 3.0, "centre_eV": -3.29, "lower_mark_eV": -5.6, "upper_mark_eV": -0.3}, "Pt 5d": {"electrons_per_atom": 9.0, "centre_eV": -3.92, "lower_mark_eV": -5.1, "upper_mark_eV": -2.3}}, "states_at_the_fermi_level_per_eV_per_atom": 0.73, "mean_states_per_eV_per_atom_in_ranges_from_the_fermi_level": {"−1.5 to 0 eV": 0.48, "−0.3 to 0 eV": 0.66, "0 to 0.3 eV": 0.76, "0 to 1.5 eV": 1.15}, "shares_at_the_fermi_level_percent": {"Sc 3d": 29, "Zr 4d": 26, "Pt 5d": 21, "the rest": 24}, "states_at_the_fermi_level_per_eV_per_atom_of_its_element": {"Sc 3d": 0.64, "Zr 4d": 1.13, "Pt 5d": 0.3}}, "structure": {"cell": {"a": 4.693, "b": 14.122, "c": 3.276}, "sites": [["Sc", "4i", 0, 0.3312, 0], ["Zr", "2a", 0, 0, 0], ["Pt", "2c", 0.5, 0, 0.5], ["Pt", "4j", 0, 0.165, 0.5]], "relaxed_in": "r²SCAN", "starting_structure": "a calculated one from the Alexandria database"}, "ground_state": {"method": "r²SCAN", "program": "our DFT code", "energy_above_hull_meV_per_atom": 90, "magnetic_order": "none"}, "notes_on_the_results": {"notes": ["Within 1.5 eV of the Fermi level the density of states, per eV and atom and averaged over about 0.1 eV, is highest (1.56) at +1.40 eV. Within 1.5 eV of the Fermi level it is lowest (0.29) at −1.40 eV."]}, "run_times": {"this_property": ["Our DFT code, r²SCAN single point with density of states (6 atoms, 704 k-points, 4,500-point k-mesh for the density of states): 20 s on 16 vCPUs (AMD EPYC)."]}}